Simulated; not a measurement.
{"formula": "Ga5P3Te3", "space_group": "Pmm2", "property": "vacancy", "of": {"defect": "Ga vacancy", "charge": 0}, "method": {"name": "r²SCAN+rVV10 supercell, relaxed in a fixed cell", "program": "dft", "known_error": "In 25 pure metals the vacancy's energy was 0.3 eV from the measured one on average and up to 1.1 eV off; no alloy or metallic compound was checked, and of magnetic compounds only two oxides, whose O vacancies were 0.3 and 0.9 eV too high."}, "notes": ["An element's sites are numbered in the order in which the structure lists them.", "The values leave out spin–orbit coupling."], "caution": "The crystal's structure or ground state is in some doubt; see the notes after the results.", "structure": {"cell": {"a": 3.973, "b": 12.002, "c": 5.649}, "sites": [["Ga", "1a", 0, 0, 0], ["Ga", "2g", 0, 0.324, 0.0392], ["Ga", "2h", 0.5, 0.1524, 0.4984], ["P", "1c", 0.5, 0, 0.7608], ["P", "2g", 0, 0.1561, 0.2604], ["Te", "1b", 0, 0.5, 0.2984], ["Te", "2h", 0.5, 0.3396, 0.7377]], "relaxed_in": "r²SCAN+rVV10", "starting_structure": "a calculated one, made by putting other elements into a structure from the Materials Project or the Crystallography Open Database and relaxing it with the learned potential PET-OMat"}, "values": {"formation_energy_with_its_atom_put_in_its_element_eV": null, "element_as": null, "change_of_net_moment_muB": null}, "ground_state": {"method": "r²SCAN+rVV10", "program": "dft", "energy_above_hull_meV_per_atom": 39, "magnetic_order": "none"}, "notes_on_the_results": {"notes": ["Its energy isn't settled. It seems to shift the Fermi level of so small a supercell, which can make its energy far too high. In a supercell of 66 atoms that repeats every 11.3 Å, the calculation gave 1.64 eV for the vacancy on Ga2, against α-Ga (space group Cmce). A lone vacancy's energy in this crystal may be very different, so nothing here counts as a value. A learned potential (PET-OMat) gave DFT its first guess.", "The remaining notes are on the crystal's structure and ground state.", "The ground state's bands, in r²SCAN+rVV10, touch or overlap only slightly, and that functional can close a real gap."]}, "run_times": {"this_property": ["The learned potential PET-OMat, relaxations of a supercell with a vacancy (65 atoms, 3 defect positions): 43 s on 16 vCPUs (AMD EPYC).", "r²SCAN+rVV10 relaxation in a fixed cell, 8 runs (3×3×3 k-mesh): from 93 s (65 atoms, 5 steps) to 4.9 min (65 atoms, 12 steps) on 16 vCPUs, summing to 22 min.", "r²SCAN+rVV10 single point, 5 runs: from 19 s (11 atoms, 576 k-points) to 2.7 min (65 atoms, 96 k-points) on 16 vCPUs, summing to 5.7 min.", "r²SCAN+rVV10 single point (11 atoms, 162 k-points): 19 s on 4 vCPUs (AMD EPYC).", "Together these used 7.6 vCPU-hours.", "Its runs, timed or not, include those on the perfect crystal, but not any shared ones behind its element's energy."]}}